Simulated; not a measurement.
{"formula": "AgCuO2", "space_group": "C2/m", "property": "electron–phonon coupling and superconductivity", "method": {"name": "An attempt at harmonic phonons and their coupling to the electrons by linear response in r²SCAN, without spin–orbit coupling, and then at the isotropic Eliashberg equations, with an assumed μ* of 0.13, the conventional value (arXiv:cond-mat/9604124), which we take at the phonons' root mean square energy", "program": "dft"}, "notes": ["The DFT code relaxed the crystal again in r²SCAN, where its volume is the same. Linear response gave its harmonic phonons and their coupling to the electrons, on a mesh that stands for a supercell 11 Å wide. The electrons' smearing of 0.4 eV, with which the phonons were calculated, can hide a weak charge-density wave. For the sums over the Fermi surface, the phonons and their coupling were interpolated onto a much denser mesh.", "The remaining notes are on the crystal's structure and ground state.", "A real form can lie above another if it is made at high pressure or temperature. DFT can also misrank two forms, as r²SCAN puts rutile above anatase, and hcp Co above bcc.", "r²SCAN binds monovalent Cu in oxides too weakly against divalent Cu and the metal, by about 0.1 eV for each Cu atom in our test against measurement. So it makes Cu₂O unstable against CuO and Cu, though the real one is stable."], "caution": "Some of these results are doubtful; see the notes after them.", "values": {"electron_phonon_coupling_lambda": null, "superconducting_temperature_K": null}, "structure": {"cell": {"a": 6.18, "b": 2.781, "c": 5.909, "beta": 108.84}, "sites": [["Ag", "2a", 0, 0, 0], ["Cu", "2d", 0, 0.5, 0.5], ["O", "4i", 0.1324, 0, 0.7047]], "relaxed_in": "r²SCAN", "starting_structure": "a measured one from the Crystallography Open Database"}, "ground_state": {"method": "r²SCAN", "program": "dft", "energy_above_hull_meV_per_atom": 28, "magnetic_order": "none"}, "notes_on_the_results": {"notes": ["No value is given. It is a semimetal or a poor metal, with a plasma energy of 0.4 eV in r²SCAN, whose few carriers depend too much on the functional and the mesh.", "The run's numbers follow all the same. They may be far off.", "Coupling: λ = 0.06, with 0.08 states per eV per atom at r²SCAN's Fermi level. The density of states is averaged over much less than 0.1 eV, and a mean over that range differs from it. The phonons that couple have a logarithmic mean of 11.7 meV and a root mean square of 36.0 meV, so λ⟨ω²⟩ = 73 meV². That product goes inversely as the mass of the atoms that move, so it weighs light atoms most, and compares the strength of scattering only between crystals of like masses. The highest phonon is 77.1 meV.", "Phonons under 20.4 meV give half of λ. By wavevector, the 2% of the zone that couples most strongly gives half. The three lowest of the 12 branches give 47%. By the atoms that move, Ag gives 0.02, Cu gives 0.01 and O gives 0.02.", "Transition: the isotropic Eliashberg equations give none down to 0.1 K with an assumed repulsion of μ* = 0.13, or even 0.10.", "The coupling makes the electrons 1 + λ = 1.06 times as heavy, and with that their heat capacity over the temperature is γ = 0.81 mJ/(mol K²) per formula unit. The bands alone give a plasma energy of E = 0.4 eV and a Fermi speed of v = 0.09 × 10⁶ m/s, in the mean over directions. With no isotropic transition, no gap, penetration depth or coherence length is given.", "With an eighth of the points on the mesh for the Fermi surface, λ comes out 25% higher. That is usually mostly the coarser mesh's own error, and no error bar. The full mesh's density of states is within 3% of the converged one. The phonons' own mesh wasn't refined. At q = (0.5, 0.5, 0), q = (0.5, 0.5, −0.5), q = (1, 0, 0) and q = (1, 0, −0.5) in the reciprocal axes of the cell that is given, where a distortion would double the primitive cell, the phonons are merely interpolated, so an instability there could be missed. The usual correction of the interpolated phonons, from a finer mesh of k-points, couldn't be had, so they are interpolated plainly, which can put λ a fifth or more off.", "The remaining notes are on the crystal's structure and ground state.", "The crystal lies 28 meV per atom above another structure of this formula, in space group P6_3/mmc.", "The ground state's bands, in r²SCAN, touch or overlap only slightly, and that functional can close a real gap."], "on_the_method": {"known_error": "In our tests on 39 superconductors it gave 0.3 to 5.5 times the measured transition temperature, and typically 1.3 times, on 20 its λ was typically 1.5 times the value inferred from experiment, and a few metals that hardly superconduct, or don't, got transitions of up to 12 K. Those runs had passed the checks that this one failed."}}, "run_times": {"this_property": ["r²SCAN single point (4 atoms, 192 k-points): 5 s on 4 vCPUs (AMD EPYC).", "r²SCAN relaxation (4 atoms, 800 k-points, 2 steps): 11 s on 4 vCPUs (AMD EPYC).", "r²SCAN relaxation (4 atoms, 4,608 k-points, 2 steps): 17 s on 16 vCPUs (AMD EPYC).", "r²SCAN DFPT electron–phonon coupling with its ground state, Boltzmann resistivity and Eliashberg equations (4 atoms, 810 k-points, 30-point q-mesh, 15,360-point fine k- and q-mesh): 51 min on 60 vCPUs (AMD EPYC).", "Together these used 51 vCPU-hours."]}}